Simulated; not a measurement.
{"formula": "La4InSbS9", "space_group": "P4_12_12", "property": "the gap and the moments in a hybrid functional", "method": {"name": "a hybrid functional, starting from the crystal as relaxed in r²SCAN", "program": "dft", "settings": {"hybrid": "PBE0"}, "run_in": "PBE0", "as_run": ["The DFT code calculated the crystal as relaxed in r²SCAN, with no atom moved, in PBE0, which has 25% exact exchange at every range, with the rest of exchange and correlation from PBE."], "in_general": "Bands and any moments are made self-consistent in the hybrid from the ground state's magnetic order, with atoms held and without spin–orbit coupling. The less a crystal screens, the more exact exchange it needs. In our tests against 125 nonmagnetic solids' measured gaps, HSE06 was mostly nearer where PBE0 gave under 5 eV, which averaged 0.5 too wide. PBE0 was nearer above. Beyond 6.5 eV both fell short. The DFT code gives the levels and the moments, and our own scripts find the band edges among them."}, "notes": ["The DFT code calculated the crystal as relaxed in r²SCAN, with no atom moved, in PBE0, which has 25% exact exchange at every range, with the rest of exchange and correlation from PBE."], "values": {"band_gap_by_PBE0_in_eV": 3.9}, "structure": {"cell": {"a": 10.36, "c": 28.413}, "sites": [["La", "8b", 0.0007, 0.2333, 0.1991], ["La", "8b", 0.0101, 0.351, 0.0517], ["La", "8b", 0.0566, 0.7279, 0.9072], ["La", "8b", 0.06, 0.2748, 0.9105], ["In", "8b", 0.0122, 0.7966, 0.0468], ["Sb", "8b", 0.0085, 0.1346, 0.6935], ["S", "4a", 0.1813, 0.1813, 0], ["S", "4a", 0.8095, 0.8095, 0], ["S", "8b", 0.0033, 0.6049, 0.0981], ["S", "8b", 0.0001, 0.4967, 0.717], ["S", "8b", 0.0049, 0.983, 0.103], ["S", "8b", 0.0108, 0.1727, 0.7877], ["S", "8b", 0.0194, 0.8134, 0.8001], ["S", "8b", 0.1744, 0.7017, 0.626], ["S", "8b", 0.1869, 0.2991, 0.1273], ["S", "8b", 0.1941, 0.7982, 0.5049]], "relaxed_in": "r²SCAN", "starting_structure": "a measured one from the Crystallography Open Database"}, "notes_on_the_results": {"notes": ["Band gap (PBE0): 3.90 eV, direct, at Γ. r²SCAN's own gap is 2.66 eV, from Γ to M, and its least direct gap is 2.68 eV."]}, "run_times": {"this_calculation": ["PBE0 single point (120 atoms, 4 k-points): 3.6 min on 32 vCPUs (AMD EPYC)."]}}